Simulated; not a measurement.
{"formula": "BaZrO3", "space_group": "Pm-3m", "property": "spontaneous polarisation and its reversal", "method": {"name": "the symmetry of the structure as r²SCAN relaxed it, within 0.03 Å", "program": "dft", "known_error": "A shallow polar well can be lost in this method, as that of SbSI, a real ferroelectric, was in our tests."}, "notes": ["The remaining notes are on the crystal's structure and ground state.", "The gap in r²SCAN is typically 20 to 30% too narrow, by our tests."], "structure": {"cell": {"a": 4.205}, "sites": [["Ba", "1a", 0, 0, 0], ["Zr", "1b", 0.5, 0.5, 0.5], ["O", "3c", 0, 0.5, 0.5]], "relaxed_in": "r²SCAN", "starting_structure": "a calculated one from the Open Quantum Materials Database"}, "values": {"spontaneous_polarisation_μC_per_cm2": 0}, "ground_state": {"method": "r²SCAN", "program": "dft", "energy_above_hull_meV_per_atom": 0, "magnetic_order": "none"}, "notes_on_the_results": {"notes": ["The polar starting structure relaxes into one that isn't polar, and so has nothing to reverse.", "The remaining notes are on the crystal's structure and ground state.", "The crystal's relaxation began in space group P4mm with 5 atoms in the primitive cell, and ended within 0.03 Å of the higher symmetry of space group Pm-3m."]}}